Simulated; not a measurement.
{"formula": "Y4Ir7Sn6", "space_group": "Im-3m", "property": "optical response and colour of a metal", "method": {"name": "r²SCAN", "program": "dft", "known_error": "In our tests on 21 metals, its reflectance near 633 nm missed the measured one by 4 percentage points in the median, but by 19 to 28 in copper, TiN and AuAl₂, and in an earlier test by 38 in VN."}, "notes": ["The spectrum is that of independent particles, without local fields or spin–orbit coupling. The free electrons' damping isn't calculated, but taken as 0.1 eV. The transitions between bands are smeared by 0.1 eV, and their lifetimes, which would smooth peaks and dips, are left out.", "A reflectance is a flat surface's at normal incidence, and the colour is that of its mirror reflection in daylight. They and ε are means over polarisations. The film is free-standing and has that mean ε, and the sunlight is AM1.5G. The sphere is far smaller than the wavelength, and a value for a range is a mean over photon energy. The dip is the lowest clear local minimum from 390 to 750 nm, and its place is only rough.", "The lowest plasmon is taken as the first energy at which ε₁ rises through zero with an ε₂ under 2, or under 5 if that zero is sharp. The strongest peak of energy loss can lie far higher. Over 8 eV ε₁ often grazes zero, so the plasmon can be many eV wide, and another zero could have counted. Its energy hasn't been tested against measurement."], "structure": {"cell": {"a": 8.73}, "sites": [["Y", "8c", 0.25, 0.25, 0.25], ["Ir", "2a", 0, 0, 0], ["Ir", "12d", 0.25, 0, 0.5], ["Sn", "12e", 0.3153, 0, 0]], "relaxed_in": "r²SCAN", "starting_structure": "a guess, made by putting other elements into a known structure and scaling its cell"}, "values": {"unscreened_plasma_energy_of_free_electrons_eV": 2.47, "lowest_plasmon_eV": 15.83, "interband_onset_eV": null, "reflectance_percent": {"450 nm": 50, "550 nm": 54, "633 nm": 53, "650 nm": 52}, "permittivity_at_633_nm": {"ε1": 22, "ε2": 25}, "dip_in_reflectance": {"wavelength_nm": 470, "reflectance_percent": 48}, "interband_ε2": {"0.5 eV": 32, "0.75 eV": 12, "1 eV": 9.9, "1.25 eV": 12, "1.5 eV": 13, "2 eV": 27, "3 eV": 21, "5 eV": 9.4}, "colour_CIELAB": {"L*": 78, "a*": 0, "b*": 3, "C*": 3}, "sunlight_absorbed_by_an_opaque_piece_percent": 52, "daylight_through_a_10_nm_film_percent": 17, "absorption_of_a_small_sphere_in_water_um2_per_um3": {"400 to 700 nm": 9.1, "700 to 1350 nm": 2.9}, "mean_interband_ε2_from_800_to_2500_nm": 13}, "ground_state": {"method": "r²SCAN", "program": "dft", "energy_above_hull_meV_per_atom": 0, "magnetic_order": "none"}, "notes_on_the_results": {"notes": ["The mean ε₁ first rises through zero at 0.66 eV, but with an ε₂ of 16 that is too damped to count as a plasmon. The lowest zero that is sharp, or has little loss, is the plasmon at 15.83 eV.", "Up to 8 eV, the mean ε₂ of the transitions between bands has local peaks of 29 at 2.1 eV and 23 at 2.9 eV. It is already over 1 at 0.3 eV, the lowest energy that is looked at, so no onset is given. A clear window, in which it stays under 1 just above the plasmon, is looked for only where the plasmon lies under 5 eV.", "The absorption of a small sphere of it in water has no strong, clear peak between 0.5 and 5 eV, but rises to 55 μm² per μm³ by 5 eV. The sphere's plasmon needs ε₁ near −3.5 and a small ε₂."]}, "run_times": {"this_property": ["r²SCAN single point with independent-particle optics (17 atoms, 6×6×6 k-mesh, 276 bands, k·p interpolation between the k-points): 48 s on 4 vCPUs (AMD EPYC)."]}}